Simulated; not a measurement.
{"formula": "Th2H2Se3", "space_group": "Immm", "property": "spin–orbit splittings at the band edges", "method": {"name": "r²SCAN with spin–orbit coupling", "program": "dft", "known_error": "In our tests on 11 semiconductors with no atom heavier than tellurium, r²SCAN's split-off energies were typically 5% under the measured ones (in Carrier and Wei, arXiv:cond-mat/0403409), while its gaps are usually too narrow, and its spin splittings have had only one test against measurement (Sakano et al., arXiv:1205.3005)."}, "notes": ["The bands, and so the gap, were made self-consistent with spin–orbit coupling, with no atom moved.", "The crystal has an inversion, which with time reversal keeps every level twofold, so no band's spins are split.", "Coordinates of k are in the reciprocal axes of the conventional cell."], "values": {"r²SCAN_gap_without_the_coupling_eV": 1.09, "r²SCAN_gap_with_the_coupling_eV": 1.06, "valence_top_at": "Γ", "conduction_bottom_at": "zone-boundary point k = (0, 0, 1)", "valence_spin_splitting_meV": 0, "valence_spin_splitting_coefficient_α_eV_Å": 0, "conduction_spin_splitting_meV": 0, "conduction_spin_splitting_coefficient_α_eV_Å": 0}, "structure": {"cell": {"a": 4.015, "b": 4.173, "c": 17.052}, "sites": [["Th", "4i", 0, 0, 0.372], ["H", "4j", 0.5, 0, 0.4233], ["Se", "2b", 0, 0.5, 0.5], ["Se", "4i", 0, 0, 0.1892]], "relaxed_in": "r²SCAN", "starting_structure": "a calculated one from the Alexandria database"}, "ground_state": {"method": "r²SCAN", "program": "dft", "energy_above_hull_meV_per_atom": 38, "magnetic_order": "none"}, "notes_on_the_results": {"notes": ["Without the coupling, neither edge is a threefold level that lies clear of the other bands, so no split-off energy is given.", "The remaining notes are on the crystal's structure and ground state.", "At its size, the gap in r²SCAN is typically 20 to 40% too narrow, by our tests, and can be under half the real one."]}, "run_times": {"this_property": ["r²SCAN+SOC single point with band energies (7 atoms, 64 k-points, with a search for the band edges over many further k-points): 10 s on 16 vCPUs (Intel Xeon)."]}}